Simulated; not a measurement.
{"formula": "Ba2ZnWO6", "space_group": "Fm-3m", "property": "the band gap as a Kohn–Sham gap plus an explicit derivative discontinuity", "method": {"name": "the GLLB-SC potential, starting from the crystal as relaxed in r²SCAN", "program": "GPAW 26.7.0", "run_in": "GLLB-SC", "in_general": "Kuisma and colleagues' potential (2010) models exact exchange, and jumps when an electron is added. It runs self-consistently on the ground state's structure, in any antiferromagnetic order, without spin–orbit coupling. Against measured gaps (Tran and Blaha's list, 2017), at measured cells, ours err by 0.35 eV without bias for 29 common s–p semiconductors. They average 0.8 eV too high for 19 wide-gap insulators, and 0.9 too low for four copper(I) compounds. GPAW gives the levels and the discontinuity, and our own scripts find the band edges. Any check in JDFTx uses pseudopotentials from an atomic solver of our own, since it can't read GPAW's files."}, "structure": {"cell": {"a": 8.126}, "sites": [["Ba", "8c", 0.25, 0.25, 0.25], ["Zn", "4a", 0, 0, 0], ["W", "4b", 0.5, 0.5, 0.5], ["O", "24e", 0.2627, 0, 0]], "relaxed_in": "r²SCAN", "starting_structure": "a calculated one from the Materials Project"}, "values": {"band_gap_in_GLLB-SC_in_eV": 5.16, "excess_of_the_least_direct_gap_over_the_band_gap_in_GLLB-SC_in_eV": 0.13}, "notes_on_the_results": {"notes": ["Band gap in GLLB-SC, by GPAW, on the structure that r²SCAN gave: 5.16 eV, indirect, from a point near k = (0.43, 0.43, 0.05) to X. The least direct gap is 5.29 eV, at X. Here k is in the reciprocal axes of the conventional cell.", "The Kohn–Sham levels lie 3.99 eV apart, and the derivative discontinuity raises the empty ones by 1.17 eV.", "Band gap in r²SCAN itself, by our DFT code in the ground state: 3.43 eV, indirect, from a point near k = (0.44, 0.44, 0.05) to X."]}, "run_times": {"this_calculation": ["GPAW, GLLB-SC ground state and band-edge search (10 atoms, 4×4×4 k-mesh): 91 s on 16 vCPUs (Intel Xeon)."]}}